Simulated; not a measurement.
{"formula": "AlV3O9", "space_group": "C2/c", "property": "point defect", "of": {"defect": "Cl on O's site", "site": ["O", "8f", 0.1693, 0.0355, 0.8476]}, "method": {"name": "r²SCAN supercell at one k-point, searched from several starting structures in PBEsol, relaxed in VASP, given its energies by single points in our DFT code, corrected for its size, and set against HSE06's band edges", "program": "VASP 6.6.1 for the supercells' structures, with our DFT code for their energies, our DFT code for the band edges and the permittivity, and pydefect 0.10.1 for the correction", "known_error": "Twenty donors' levels were 0.15 eV from measured ones on average, but the seven deeper than 0.1 eV were 0.4 off and the worst 1.4; formation energies were 0.5 eV off for Schottky and Frenkel pairs, nearly all in halides, and a like calculation of neutral oxygen vacancies was 0.8 eV off. All those tests but the oxygen vacancies' had VASP's energies for the supercells, and not our DFT code's. The cells weren't relaxed again in our DFT code, which would usually change the energies only slightly. A capture's relaxation and emission peak are more sensitive to that."}, "notes": ["Only the nearest neighbours are listed, so longer bonds may be left out. In such a compound of V, HSE06's gap may be too wide as well as too narrow, and the levels' depths err with it. The edges' error also passes into the formation energies of charged states, and of those with a shallow or localised carrier.", "The remaining notes are on the crystal's structure and ground state.", "In our tests on thirteen oxides of pentavalent V, the gap in r²SCAN was from 13% narrower than the measured one to 30% wider, and more often wider."], "caution": "Some of these results are doubtful; see the notes after them.", "structure": {"cell": {"a": 13.834, "b": 6.854, "c": 9.838, "beta": 125.85}, "sites": [["Al", "4c", 0.25, 0.25, 0], ["V", "4e", 0, 0.4858, 0.25], ["V", "8f", 0.1248, 0.1031, 0.1823], ["O", "4a", 0, 0, 0], ["O", "8f", 0.0734, 0.3337, 0.1939], ["O", "8f", 0.1033, 0.3762, 0.9076], ["O", "8f", 0.1693, 0.0355, 0.8476], ["O", "8f", 0.2333, 0.1294, 0.1586]], "relaxed_in": "r²SCAN", "starting_structure": "a calculated one from the Alexandria database"}, "values": {"host_band_gap_eV": 3.9, "stable_charges": [1, 0], "further_charges_may_be_stable": true, "transition_levels": [{"charges": "+1/0", "above_valence_band_eV": 2.72, "below_conduction_band_eV": 1.18}], "formation_energy_with_fermi_level_at_valence_band_top_eV": {"+1": -1.42, "0": 1.3}, "formation_energy_with_fermi_level_in_mid_gap_eV": 0.53, "growth_for_these_energies": {"favours_the_defect": "most", "chemical_potentials_from_elements_at_0_K_eV": {"Cl": -1.2, "O": -1.4}, "in_equilibrium_with": ["the phases into which the crystal would decompose, in its place", "Cl₂ gas at 1000 K and 1 bar", "solid V₂O₅ from our own calculations", "solid V₆O₁₃ from the Materials Project"]}, "unpaired_electrons": {"+1": 0, "0": 1}, "capture_of_a_carrier": {"charge_before": 0, "captures": "hole", "zero_phonon_line_eV": 2.72, "relaxation_energy_eV": null, "mean_phonon_energy_meV": null, "huang_rhys_factor": null, "classical_barrier_to_nonradiative_capture_eV": null, "emission_peak_if_radiative_eV": null, "emission_width_at_300_K_eV": null}}, "ground_state": {"method": "r²SCAN", "program": "our DFT code", "energy_above_hull_meV_per_atom": 7, "magnetic_order": "none"}, "notes_on_the_results": {"notes": ["Charges from +1 to −1 were calculated, in a supercell of 78 atoms whose images lie 9.8 Å apart. There, at one mean-value k-point, away from Γ, VASP relaxed twelve defect structures with PBEsol, and then, with r²SCAN, the best at each charge that the defect held. A relaxation stops, often at its first step in the second functional, once it is predicted to gain under 4 meV more in the first or 8 meV in the second, and that gain is counted. One that runs out of steps may have up to 50 meV left. The size correction (after Kumagai and Oba) uses a static permittivity of 8.2 to 9.3 by axis. Of three sites it is on the one that is lowest at a charge of +1, by 0.32 and 1.03 eV in PBEsol. Its other charges were started only there, and on another site its levels may differ. Of the five sites that O has, only three were calculated.", "Aligned by the mean electrostatic potential, HSE06's valence-band top lies 0.72 eV below r²SCAN's, and its conduction-band bottom 0.48 eV above r²SCAN's, whose gap is 2.70 eV with the supercell's settings. Unless it is said below, a deep level stays put while those edges move, so its depth changes by that edge's shift.", "The formation energies and levels are from single points in our DFT code with r²SCAN, at the same k-point, on the structures that VASP relaxed: the perfect cell's and the defect's at charges of +1 and 0. The elements' energies are our DFT code's too, as the chemical potentials are. The structures, the spins, the orbitals that decide which states count and the relaxation that follows a capture are VASP's. So are r²SCAN's own gap and band edges above, and the energy by which the perfect crystal traps a carrier, which therefore compares only roughly with the energies here.", "At a charge of +1, it has 1 V at 2.16 Å, where O had 1 V at 1.66 Å and 1 Al at 1.92 Å (of which 1 Al is now 2.90 Å away), and lies 1.0 Å off the site. At a charge of 0, with one unpaired electron and 73% of the atoms' spin on one V, it has 1 V at 2.32 Å and 1 Al at 2.66 Å, where O had 1 V at 1.66 Å and 1 Al at 1.92 Å, and lies 0.8 Å off the site, and one V atom has moved 0.8 Å away from the defect's site.", "These energies put the crystal 7 meV per atom above its competing phases of other formulas, which is within the functional's error, so it is taken as level with them, which narrows the chemical potentials' range or fixes them.", "At a charge of 0 the defect can capture a hole from the valence-band top, which frees 2.72 eV. The energy that the atoms then give to phonons is too sensitive to the small forces that were left on the initial structure, so it isn't given, and nor is what follows from it. Any error in HSE06's gap passes into these energies. The hole is taken from its band's edge, though by this method it first traps itself in this crystal, by 0.43 eV, which would lower the zero-phonon line by as much.", "At a charge of −1 the extra electrons spread widely from each of the search's usual starting structures that settled in PBEsol, whose conduction band lies too low. So four distorted starting structures were relaxed again at a k-point where that band lies 0.11 eV higher. None gave a settled structure with those electrons localised in the gap. A DX centre isn't ruled out.", "Cl₂ and O₂ are taken as no richer than at 1000 K and 1 bar, and all else is at 0 K. With the Fermi level less than 1.42 eV above the valence-band top its energy is below zero, so it would form until it had pushed the Fermi level back. The supercell's shape and volume were held, and the strain around this Cl reaches its images, so the formation energies may be too high or too low."]}, "run_times": {"this_property": ["Our DFT code, r²SCAN single point, 4 runs: from 6 s (26 atoms, 30 k-points) to 55 s (78 atoms, 1 k-point, spin-polarised) on 4 vCPUs, summing to 1.8 min.", "Our DFT code, HSE06 single point with band energies (26 atoms, 30 k-points, bands at 2 k-points): 2.6 min on 16 vCPUs (AMD EPYC).", "Our DFT code, r²SCAN single point with band energies (26 atoms, 60 k-points, bands at 4 k-points): 9 s on 16 vCPUs (AMD EPYC).", "Our DFT code, r²SCAN DFPT Γ-point phonons, permittivity and Born charges with their ground state (26 atoms, 45 k-points, further k-points of its own for the field's response): 61 s on 16 vCPUs (AMD EPYC).", "pydefect, finite-size charge corrections, 13 runs: 2 to 3 s each on 4 vCPUs, summing to 30 s.", "Its runs, timed or not, include those on the perfect crystal, and any on an element, but not those behind its hull of competing phases."]}}